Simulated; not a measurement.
{"formula": "V2MoAl", "space_group": "P4_2/mmc", "property": "magnetic ground state among collinear orders", "method": {"name": "r²SCAN", "program": "dft", "known_error": "On metals of V to Ni other than oxides and halides in our tests, it told rightly whether a magnet has a net moment or is an antiferromagnet in 82 of 96, made strong magnets' net moments 14% too large on average, and gave moments to 13 of 22 that have no magnetic order. Its competing phases and elements may have used any of our builds. Put on one zero, their energies agreed within 0.13 meV per atom in nine of ten, but about one magnetic run in fifty ended in another state."}, "notes": ["The moments are spins alone, and a site's is that within a sphere whose radius is about 0.4 of its atom's shortest bond.", "Moments that are too large can reverse the polarisation's sign, as they do in iron.", "In our tests r²SCAN made most magnetic metals' net moments too large, a few by over half. A weak moment can be several times too large, and even a large one may not be real."], "caution": "Some of these results are doubtful; see the notes after them.", "values": {"magnetic_order": "ferromagnetic", "kind_of_order_is_decided_in_this_method": true, "net_moment_μB_per_formula_unit": 0.9, "magnetisation_T": 0.18, "site_moments_μB": {"V": 0.32}, "spin_polarisation_at_fermi_level_percent": -39, "list_of_orders": [{"order": "parallel spins", "energy_meV_per_magnetic_atom": 0}, {"order": "spins opposed in all of the V–V pairs at 2.40 Å and all at 4.89 Å (0.5 μB on V)", "energy_meV_per_magnetic_atom": 5.4}, {"order": "spins opposed in all of the V–V pairs at 2.40 Å and none at 4.89 Å (0.4 μB on V)", "energy_meV_per_magnetic_atom": 6.2}, {"order": "no moments", "energy_meV_per_magnetic_atom": 10.2}]}, "structure": {"cell": {"a": 4.818, "c": 4.894}, "sites": [["V", "4j", 0.249, 0, 0], ["Mo", "2f", 0.5, 0.5, 0.25], ["Al", "2c", 0, 0.5, 0]], "relaxed_in": "r²SCAN", "starting_structure": "a calculated one from the Open Quantum Materials Database"}, "ground_state": {"method": "r²SCAN", "program": "dft", "energy_above_hull_meV_per_atom": 73}, "notes_on_the_results": {"notes": ["By their coarse meshes of k-points, the list's energies can be several meV off.", "The polarisation is averaged over about 0.1 eV, and is negative since it favours the minority spin.", "Another structure of this formula, one from OQMD in space group Ama2, lies 28 meV per atom below the crystal.", "DFT often gives a metal weak moments that the real one lacks, so this one's may not be real.", "This is the lowest state found from 11 collinear starts. The list's distances and energies, per V, are from rougher runs with fewer k-points, on the structure relaxed from parallel spins. With the two compared states relaxed and with the full k-points, the best other state lies 4.6 meV per V higher."]}}